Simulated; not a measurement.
{"formula": "Cs3LiHg2F9", "space_group": "P-3m1", "property": "band gap", "method": {"name": "HSE06, without phonons or spin–orbit coupling", "program": "dft", "known_error": "In our tests HSE06 and r²SCAN disagreed on which magnets are half-metals, as on Co₂MnSi and Co₂FeSi, and we have no test of one spin's gap against measurement."}, "notes": ["HSE06 exaggerates a metal's splitting of the spins, and can make a half-metal of one that really has no such gap, or no moments.", "The calculation keeps the crystal's symmetry, so it could miss a gap that needs orbitals or charges to order, or atoms to pair.", "The remaining notes are on the crystal's structure and ground state.", "Without a U, r²SCAN can turn an insulating oxide or halide with moments into a metal.", "r²SCAN can give a metal moments that are too large, or that the real one lacks, and can choose the wrong order."], "caution": "The crystal's structure or ground state is in some doubt; see the notes after the results.", "structure": {"cell": {"a": 6.25, "c": 7.682}, "sites": [["Cs", "1a", 0, 0, 0], ["Cs", "2d", "1/3", "2/3", 0.3422], ["Li", "1b", 0, 0, 0.5], ["Hg", "2d", "1/3", "2/3", 0.8197], ["F", "3e", 0.5, 0, 0], ["F", "6i", 0.1613, 0.8387, 0.6644]], "relaxed_in": "r²SCAN", "starting_structure": "a calculated one from the Alexandria database"}, "values": {"band_gap_eV": 0.0, "gap_of_one_spin_eV": 4.49, "sizes_of_the_largest_moments_within_atomic_spheres_μB": {"Hg": 0.16, "F": 0.12}}, "ground_state": {"method": "r²SCAN", "program": "dft", "energy_above_hull_meV_per_atom": 17, "band_gap_eV": 0.0, "band_gap_with_spin_orbit_eV": 0.0, "magnetic_order": "ferromagnetic", "kind_of_order_is_decided_in_this_method": false}, "notes_on_the_results": {"notes": ["It is a half-metal in HSE06: the majority spin has a gap of 4.49 eV, with the Fermi level about 0.7 eV above the gap's lower edge.", "In r²SCAN it is a half-metal too.", "The remaining notes are on the crystal's structure and ground state.", "The magnetic order is undecided, since the lowest states are too close to rank with confidence.", "The Hg ions lie on a symmetry axis and, by a rough count from the net moment, may have their d level partly filled, and no run started from a Jahn–Teller distortion that alternates from ion to ion. So r²SCAN could have missed a gap that needs such a distortion, or an order of the orbitals or charges.", "The ground state's Fermi level lies about 0.2 eV below a gap of about 2.7 eV, with 1 hole between them for every 15 atoms."]}, "run_times": {"this_property": ["HSE06 single point (15 atoms, 72 k-points, spin-polarised): 38 s on 16 vCPUs (Intel Xeon)."]}}